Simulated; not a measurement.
{"formula": "NaNp2F8", "space_group": "C2/m", "property": "magnetic ground state among collinear orders", "method": {"name": "r²SCAN+U (U = 1 eV on Np)", "program": "dft", "known_error": "Our tests don't give its error for the magnetic order of a compound of Np or Pu, and it can choose the wrong order, or give one to a crystal that really has none."}, "notes": ["The moments are spins alone, and a site's is that within a sphere whose radius is about 0.4 of its atom's shortest bond.", "The values with spin–orbit coupling rest on a further run, with no atom moved and the spins started along c. All the others leave it out. A small change in an actinide's spin doesn't show that the coupling matters little.", "The polarisation is averaged over about 0.1 eV.", "The moments on neptunium are the spins alone, without the orbital moment, which opposes the spin and is usually as large or larger. The real moments on neptunium, and their order, may be quite different, or they may vanish."], "caution": "Some of these results are doubtful; see the notes after them.", "structure": {"cell": {"a": 13.903, "b": 3.93, "c": 5.59, "beta": 113.9}, "sites": [["Na", "2a", 0, 0, 0], ["Np", "4i", 0.3382, 0, 0.3369], ["F", "4i", 0.0986, 0, 0.4392], ["F", "4i", 0.1767, 0, 0.9491], ["F", "4i", 0.2929, 0, 0.6913], ["F", "4i", 0.4801, 0, 0.2449]], "relaxed_in": "r²SCAN+U (U = 1 eV on Np)", "starting_structure": "a calculated one from the Alexandria database"}, "values": {"magnetic_order": "ferromagnetic", "kind_of_order_is_decided_in_this_method": false, "net_moment_μB_per_formula_unit": 7.0, "magnetisation_T": 0.58, "site_moments_μB": {"Np": 3.01}, "spin_polarisation_at_fermi_level_percent": 100, "whole_band_gap_of_the_insulating_spin_eV": 6.49, "with_spin_orbit": {"sizes_of_spin_moments_μB": {"Np": 2.89}, "net_spin_moment_μB_per_formula_unit": 6.75}, "without_it_on_the_same_k_points": {"sizes_of_spin_moments_μB": {"Np": 3.01}, "net_spin_moment_μB_per_formula_unit": 7.0}, "list_of_orders": [{"order": "parallel spins", "energy_meV_per_magnetic_atom": 0}, {"order": "spins opposed in none of the Np–Np pairs at 3.93 Å, all at 4.07 Å and none at 4.11 Å", "energy_meV_per_magnetic_atom": 0.1}, {"order": "spins opposed in none of the Np–Np pairs at 3.93 Å, none at 4.07 Å and 1/3 at 4.11 Å", "energy_meV_per_magnetic_atom": 2.9}, {"order": "spins opposed in none of the Np–Np pairs at 3.93 Å, all at 4.07 Å and 1/3 at 4.11 Å", "energy_meV_per_magnetic_atom": 3.0}, {"order": "spins opposed in all of the Np–Np pairs at 3.93 Å, half at 4.07 Å and 1/3 at 4.11 Å", "energy_meV_per_magnetic_atom": 7.4}]}, "ground_state": {"method": "r²SCAN+U", "program": "dft", "energy_above_hull_meV_per_atom": 18}, "notes_on_the_results": {"notes": ["By their coarse meshes of k-points, the list's energies can be several meV off.", "The magnetic order is undecided, since the lowest states are too close to rank with confidence. One of them has opposed spins and no net moment, and the values are for another.", "This is the lowest state found from 18 collinear starts. The list's distances and energies, per Np, are from rougher runs with fewer k-points, on the structure relaxed from parallel spins. With the full k-points, and relaxed only where that promised a gain, the best other state lies 0.2 meV per Np higher. The list leaves out further states, from +5.5 up.", "The electrons with a U may settle in several states, and this is the lowest that a search found in this cell.", "The ground state's Fermi level lies about 0.1 eV above a gap of about 1.0 eV, with 1 electron between them for every 11 atoms, and about 0.1 eV below a gap of about 1.6 eV, with 1 hole between them for every 11 atoms. It is a half-metal, with its gap in the minority spin.", "The crystal comes out as a metal with its U, which suits insulators: a U favours moments, and an order of charges or orbitals that would open a gap can be missed."]}}